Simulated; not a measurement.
{"formula": "NiPdPtIn", "space_group": "F-43m", "property": "plasma frequency and Fermi velocity", "method": {"name": "r²SCAN", "program": "The DFT code and BoltzTraP2 26.3.1", "known_error": "In our tests on 28 metals, its plasma frequencies missed the measured ones by 13% in the median and were mostly too high, most of all in the magnets Fe and FeSn, at 1.7 and 2.6 times the measured."}, "notes": ["BoltzTraP2 interpolated the bands from 169 irreducible k-points. The sums over the Fermi surface are at 300 K, without spin–orbit coupling, averaged over magnetic domains. The plasma frequency is Drude's, unscreened. All electrons are taken to have one mean free path λ, which isn't calculated. Correlations that make electrons heavier are left out.", "These are the figures of the magnetic order that is given, and can change much with that order.", "The remaining notes are on the crystal's structure and ground state.", "r²SCAN can give a metal moments that are too large, or that the real one lacks, and can choose the wrong order."], "caution": "The crystal's structure or ground state is in some doubt; see the notes after the results.", "structure": {"cell": {"a": 6.242}, "sites": [["Ni", "4a", 0, 0, 0], ["Pd", "4c", 0.25, 0.25, 0.25], ["Pt", "4d", 0.75, 0.75, 0.75], ["In", "4b", 0.5, 0.5, 0.5]], "relaxed_in": "r²SCAN", "starting_structure": "a calculated one from the Alexandria database"}, "values": {"plasma_frequency_eV": 3.84, "rms_fermi_velocity_1e5_m_per_s": 3.71, "resistivity_times_mean_free_path_1e-16_ohm_m2": 14.3}, "ground_state": {"method": "r²SCAN", "program": "dft", "energy_above_hull_meV_per_atom": 108, "magnetic_order": "antiferromagnetic"}, "notes_on_the_results": {"notes": ["On their own k-mesh, these sums have 0.62 states per eV and atom at the Fermi level.", "The remaining notes are on the crystal's structure and ground state.", "In its magnetic order, a distortion shifts atoms by up to 0.01 Å, which is averaged out in the structure that is given."]}, "run_times": {"this_property": ["r²SCAN single point with band energies, 3 runs (8 atoms, 1,728 k-points, spin-polarised): from 24 s (bands at 88 k-points) to 43 s (bands at 169 k-points) on 16 vCPUs (AMD EPYC), summing to 1.8 min.", "BoltzTraP2, band interpolation and Boltzmann transport, 2 runs (8 atoms, 12 bands): 23 s (169 irreducible k-points) and 27 s (88 irreducible k-points) on 4 vCPUs (Intel Xeon).", "Together these used 32 vCPU-minutes."]}}